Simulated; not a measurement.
{"formula": "MnSnTeO6", "space_group": "P-31c", "property": "lattice thermal conductivity", "of": {"temperature_K": 300}, "method": {"name": "the phonons' Boltzmann equation with three-phonon, four-phonon and isotope scattering but none by spins, and wave-like tunnelling between branches, on forces from r²SCAN+U", "program": "The DFT code, phono3py 4.13 and FourPhonon 1.3, with our own scripts for the force constants", "known_error": "In our test of r²SCAN near 300 K on 44 crystals that are bonded in three dimensions, it lay typically 13% above single crystals' measured values and 50% above polycrystals', and one in ten was off by a factor of 2. None of those was a metal or a magnet, or held hydrogen."}, "notes": ["The crystal is taken as perfectly ordered, and any mixing of its elements on one kind of site, as in a solid solution, would usually lower the conductivity, and greatly if their masses differ widely.", "The conductivity is a mean over directions, for the perfect lattice as it is at 0 K, whether or not that survives to this temperature.", "The force constants were fitted to the forces in 78 randomly displaced supercells, with Born charges found by perturbation theory with PBEsol+U, on the crystal as relaxed in that, with a U of 3.9 eV on Mn.", "The forces are those of the antiferromagnetic state that was calculated, at 0 K. Heat that the spins carry is left out, and so is their scattering of phonons. That scattering would lower the lattice's part, above all where the spins are disordered. In our test at 300 K, MnF₂, MnO and MnTe, and NiO and Fe₂O₃ with a U, came out at 0.7 to 1.4 times their measured conductivities, but Cr₂O₃ at 3.4 times.", "The strongest bonds set the cubic forces' share, which says little of a loosely held atom.", "The carriers' medians are weighted by the heat that each mode carries, and that of the free path needn't be the product of the other two. These medians follow whichever modes still carry the heat, so more scattering can raise them.", "Branches are counted from the lowest at each wavevector.", "The phonons' mesh has 405 wavevectors, and a listed mode's share of the heat is that of all its equivalent wavevectors together. The modes nearest Γ also stand for the longer waves that the mesh misses, so their shares, and those of the lowest frequencies, depend on the mesh.", "Tunnelling between branches is in the conductivity, and is left out of the shares of the heat and of the medians.", "The heat capacity and the diffusivity too are the vibrations' alone.", "Wavevectors q are in the reciprocal axes of the conventional cell.", "The values leave out spin–orbit coupling.", "The remaining notes are on the crystal's structure and ground state.", "In our tests on oxides of divalent Mn or Ni, the gap in r²SCAN with a U was mostly too narrow, by up to 1.8 eV.", "r²SCAN+U can choose the wrong magnetic order, or give one to a crystal that really has none."], "caution": "The crystal's structure or ground state is in some doubt; see the notes after the results.", "structure": {"cell": {"a": 5.244, "c": 9.256}, "sites": [["Mn", "2b", 0, 0, 0], ["Sn", "2c", "1/3", "2/3", 0.25], ["Te", "2d", "2/3", "1/3", 0.25], ["O", "12i", 0.019, 0.3661, 0.6344]], "relaxed_in": "r²SCAN+U (U = 1.7 eV on Mn)", "starting_structure": "a calculated one from the Alexandria database"}, "values": {"conductivity_W_per_m_K": 7.8, "conductivity_by_axis_W_per_m_K": {"a": 9.3, "b": 9.3, "c": 4.8}, "isotopically_pure_conductivity_W_per_m_K": 7.9, "conductivity_in_100_nm_grains_W_per_m_K": 5.0, "conductivity_by_axis_within_one_100_nm_grain_W_per_m_K": {"a": 5.9, "b": 5.9, "c": 3.2}, "frequency_below_which_heat_is_carried_in_100_nm_grains_cm-1": {"50%": 90, "90%": 251}, "percent_of_heat_by_the_lowest_three_branches_in_100_nm_grains": 46, "lattice_thermal_diffusivity_mm2_per_s": 3.1, "isochoric_heat_capacity_MJ_per_m3_K": 2.51, "heat_carriers": {"median_free_path_nm": 44, "median_speed_km_per_s": 3.0, "median_lifetime_ps": 13, "percent_of_heat_capacity_that_carries_half_the_heat": 0.93}, "frequency_below_which_heat_is_carried_cm-1": {"50%": 70, "90%": 194}, "percent_of_heat_by_frequency_cm-1": {"0 to 50": 20, "50 to 100": 50, "100 to 150": 16, "150 to 200": 5, "200 to 250": 3, "250 to 300": 2, "over 300": 4}, "percent_of_heat_by_branch": {"1": 14, "2": 22, "3": 23, "4": 7, "5": 13, "6": 4, "7 to 54": 18}, "modes_that_carry_the_most_heat": [{"branch": 3, "at": "q = (1/9, 0, 0)", "equivalent_wavevectors": 6, "frequency_cm-1": 55, "speed_km_per_s": 6.7, "lifetime_ps": 37, "percent_of_heat": 11.2}, {"branch": 3, "at": "q = (1/9, 0, 1/5)", "equivalent_wavevectors": 12, "frequency_cm-1": 62, "speed_km_per_s": 5.9, "lifetime_ps": 13, "percent_of_heat": 5.0}, {"branch": 2, "at": "q = (1/9, 0, 0)", "equivalent_wavevectors": 6, "frequency_cm-1": 28, "speed_km_per_s": 3.4, "lifetime_ps": 59, "percent_of_heat": 4.5}, {"branch": 1, "at": "q = (1/9, 0, 1/5)", "equivalent_wavevectors": 12, "frequency_cm-1": 33, "speed_km_per_s": 3.0, "lifetime_ps": 40, "percent_of_heat": 4.0}, {"branch": 2, "at": "q = (1/9, 0, 2/5)", "equivalent_wavevectors": 12, "frequency_cm-1": 50, "speed_km_per_s": 2.8, "lifetime_ps": 44, "percent_of_heat": 3.2}, {"branch": 5, "at": "q = (2/9, 0, 1/5)", "equivalent_wavevectors": 12, "frequency_cm-1": 110, "speed_km_per_s": 5.6, "lifetime_ps": 9.6, "percent_of_heat": 2.6}, {"branch": 3, "at": "q = (0, 0, 1/5)", "equivalent_wavevectors": 2, "frequency_cm-1": 34, "speed_km_per_s": 4.6, "lifetime_ps": 57, "percent_of_heat": 2.6}, {"branch": 5, "at": "q = (1/9, 1/9, 1/5)", "equivalent_wavevectors": 6, "frequency_cm-1": 97, "speed_km_per_s": 5.7, "lifetime_ps": 15, "percent_of_heat": 2.3}], "heat_capacity_weighted_anharmonic_linewidth_percent_of_frequency": 1.3, "cubic_forces_at_classical_thermal_displacements_percent_of_harmonic": 13, "four_phonon_percent_of_heat_carrying_phonons_scattering": 6, "tunnelling_percent_of_conductivity": 3}, "ground_state": {"method": "r²SCAN+U", "program": "dft", "energy_above_hull_meV_per_atom": 49, "magnetic_order": "antiferromagnetic"}, "notes_on_the_results": {"notes": ["The conductivity would be 6% higher without four-phonon scattering, and 1% higher in the relaxation-time approximation.", "Our own correction for the longest sound waves, which phono3py's mesh samples poorly, gives 14% of the conductivity.", "The grains' walls are taken to scatter every phonon. The conductivity in grains includes 0.23 W/(m K) of tunnelling, which was calculated again with the walls' scattering added to the modes' widths. The values by axis within one grain include tunnelling.", "By the fitted force constants, the lowest optical mode at Γ is 70 cm⁻¹, moving the atoms mostly perpendicular to c, with 37% of its kinetic energy on Sn, 37% on Te and 26% on O; and the lowest mode of the waves that double the cell, at A, is 46 cm⁻¹, moving the atoms mostly perpendicular to c, with 33% of its kinetic energy on Te, 32% on Sn and 24% on O. A mode can be low because its atoms are heavy, so these shares needn't show which atom is held most loosely.", "A separate calculation of its harmonic spectrum, by frozen waves, found no imaginary mode at its own wavevectors.", "The remaining notes are on the crystal's structure and ground state.", "The crystal lies 49 meV per atom above another structure of this formula, one from OQMD in space group P321.", "In rougher runs, whose k-points may differ, another magnetic order lies only 2.6 meV per Mn above the one that is given, and has a gap in r²SCAN+U that is about 0.3 eV narrower."]}, "run_times": {"this_property": ["Drawing of randomly displaced supercells: 2 s on 4 vCPUs (AMD EPYC).", "r²SCAN+U single point, 82 runs (spin-polarised): from 12 s (54 atoms, 16 k-points) to 1.9 min (90 atoms, 2×2×2 k-mesh) on 16 vCPUs, summing to 51 min.", "PBEsol+U single point (18 atoms, 48 k-points, spin-polarised): 19 s on 4 vCPUs (Intel Xeon).", "PBEsol+U single point (18 atoms, 196 k-points, spin-polarised): 26 s on 16 vCPUs (Intel Xeon).", "PBEsol+U relaxation (18 atoms, 48 k-points, spin-polarised, 6 steps): 14 s on 16 vCPUs (Intel Xeon).", "PBEsol+U single point with band energies, 2 runs (18 atoms, 196 k-points, spin-polarised): 7 s (bands at 35 k-points) and 16 s (bands at 73 k-points) on 16 vCPUs (AMD EPYC).", "PBEsol+U DFPT permittivity and Born charges with their ground state (18 atoms, 75 k-points, further k-points of its own for the field's response, spin-polarised): 98 s on 16 vCPUs (Intel Xeon).", "phono3py and FourPhonon, phonon Boltzmann transport with three-phonon scattering and randomly sampled four-phonon processes, after a fit of force constants to given forces (18 atoms, 405 three-phonon q-points): 5.2 min on 16 vCPUs (AMD EPYC).", "Together these used 16 vCPU-hours."]}}